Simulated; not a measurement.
{"formula": "Sr6Pd3Au", "space_group": "P2_1/m", "property": "relaxed structure and formation energy", "method": {"name": "r²SCAN", "program": "dft", "known_error": "On alloys and other crystals with few anions or none in our tests, it missed measured formation enthalpies by 0.05 eV per atom and volumes by 1.5% on average. Its competing phases and elements may have used any of our builds. Put on one zero, their energies agreed within 0.13 meV per atom in nine of ten, but about one magnetic run in fifty ended in another state."}, "notes": ["A learned potential took the relaxation's first steps, and DFT finished it. No distortion of lower symmetry was looked for, except any that an order of spins or orbitals brings, so the crystal may be unstable against one.", "The values with spin–orbit coupling rest on a further run, with no atom moved. All the others leave it out.", "The hull is built from a list of measured and predicted phases of these elements, in the same method. Most of those were relaxed by a learned potential and then loosely by DFT, which in a few left the potential's cell as it was.", "In our tests the cohesive energies of 22 transition metals missed by 0.4 eV per atom on average, and a compound carries its elements' errors in proportion.", "The states at the Fermi level are averaged over about 0.1 eV.", "A label such as Sr1 counts that element's sites, in the structure's order.", "The formation energy is relative to fcc Sr (ferromagnetic in r²SCAN, unlike the real metal; the moments lower that metal by about 8 meV per Sr atom), fcc Pd (ferromagnetic in r²SCAN, unlike the real metal; the moments lower that metal by about 10 meV per Pd atom) and fcc Au.", "Our list of phases has no other structure of this formula, so none was compared."], "structure": {"cell": {"a": 11.142, "b": 4.305, "c": 15.119, "beta": 110.1}, "sites": [["Sr", "2e", 0.0124, 0.25, 0.1146], ["Sr", "2e", 0.2519, 0.25, 0.8178], ["Sr", "2e", 0.336, 0.25, 0.5961], ["Sr", "2e", 0.3506, 0.25, 0.3282], ["Sr", "2e", 0.6321, 0.25, 0.9135], ["Sr", "2e", 0.9376, 0.25, 0.5926], ["Pd", "2e", 0.1743, 0.25, 0.9898], ["Pd", "2e", 0.5875, 0.25, 0.5242], ["Pd", "2e", 0.8405, 0.25, 0.3495], ["Au", "2e", 0.5706, 0.25, 0.2334]], "relaxed_in": "r²SCAN", "before_relaxation": {"source": "a calculated one from the Alexandria database", "space_group": "P2_1/m", "cell": {"a": 11.284, "b": 4.338, "c": 14.949, "beta": 110.01}, "sites": [["Sr", "2e", 0.0094, 0.25, 0.1168], ["Sr", "2e", 0.2509, 0.25, 0.8182], ["Sr", "2e", 0.3358, 0.25, 0.5964], ["Sr", "2e", 0.3499, 0.25, 0.325], ["Sr", "2e", 0.6311, 0.25, 0.9163], ["Sr", "2e", 0.9361, 0.25, 0.5922], ["Pd", "2e", 0.1742, 0.25, 0.9932], ["Pd", "2e", 0.5877, 0.25, 0.5251], ["Pd", "2e", 0.8446, 0.25, 0.3499], ["Au", "2e", 0.5693, 0.25, 0.2293]]}}, "values": {"formation_energy_eV_per_atom": -0.522, "energy_above_hull_meV_per_atom": 55, "cohesive_energy_eV_per_atom": 3.17, "band_gap_eV": 0.0, "states_at_fermi_level_per_eV_per_atom": 0.47, "unenhanced_sommerfeld_coefficient_mJ_per_K2_per_mol_of_atoms": 1.1, "density_g_per_cm3": 5.08, "volume_Å3_per_atom": 34.05, "magnetic_order": "none", "formation_energy_with_spin_orbit_eV_per_atom": -0.517, "band_gap_with_spin_orbit_eV": 0.0, "states_at_fermi_level_with_spin_orbit_per_eV_per_atom": 0.47, "dimensions_of_bonding": 3, "is_polar": false, "nearest_neighbours_Å": {"Pd–Pd": 2.83, "Pd–Au": 2.91, "Sr–Pd": 3.0}, "neighbours": {"Sr1": "3 Pd at 3.03 Å", "Sr2": "3 Pd (1 at 3.01 and 2 at 3.21 Å), 2 Au at 3.19 Å and 5 Sr at 3.78 to 4.05 Å", "Sr3": "5 Pd (2 at 3.12, 2 at 3.21 and 1 at 3.34 Å), 2 Au at 3.24 Å and 6 Sr at 3.78 to 4.11 Å", "Sr4": "3 Pd (2 at 3.00 and 1 at 3.22 Å) and 1 Au at 3.24 Å", "Sr5": "2 Pd at 3.04 Å (90° apart) and 2 Au at 3.35 Å", "Sr6": "4 Pd (2 at 3.17, 1 at 3.46 and 1 at 3.68 Å) and 3 Sr (1 at 3.96 and 2 at 4.01 Å)", "Pd1": "6 Sr (1 at 3.01, 3 at 3.03 and 2 at 3.04 Å) [octahedron, angles 83 to 100°]", "Pd2": "2 Pd at 2.83 Å and 7 Sr at 3.00 to 3.68 Å", "Pd3": "1 Au at 2.91 Å and 7 Sr (2 at 3.17, 4 at 3.21 and 1 at 3.46 Å)", "Au": "1 Pd at 2.91 Å and 7 Sr (2 at 3.19, 3 at 3.24 and 2 at 3.35 Å)"}, "lowest_mixture_of_other_formulas": [{"formula": "Sr3Pd2", "space_group": "R-3", "share_of_atoms": 0.75, "formation_energy_eV_per_atom": -0.538, "structure_is_by_analogy": true}, {"formula": "Sr3Au2", "space_group": "R-3", "share_of_atoms": 0.25, "formation_energy_eV_per_atom": -0.693, "structure_is_from": "the Materials Project"}], "energy_above_that_mixture_meV_per_atom": 55}, "notes_on_the_results": {"notes": ["No lower state came from starting with parallel spins."]}, "run_times": {"relaxation_and_ground_state": ["The learned potential PET-MAD, first guess at the structure, which DFT may not use (20 atoms): 16 s on 4 vCPUs (Intel Xeon).", "r²SCAN single point (20 atoms, 16 k-points, spin-polarised): 2.4 min on 4 vCPUs (Intel Xeon).", "r²SCAN single point, 4 runs (20 atoms): from 17 s (48 k-points, light settings) to 45 s (48 k-points, spin-polarised, light settings) on 16 vCPUs, summing to 2.0 min.", "r²SCAN relaxation (20 atoms, 60 k-points, 5 steps): 37 s on 16 vCPUs (Intel Xeon).", "r²SCAN single point with band energies (20 atoms, 72 k-points, bands at 117 k-points): 52 s on 16 vCPUs (Intel Xeon).", "r²SCAN single point with density of states (20 atoms, 30 k-points, 240-point k-mesh for the density of states): 45 s on 16 vCPUs (Intel Xeon).", "r²SCAN+SOC single point with density of states (20 atoms, 30 k-points, 240-point k-mesh for the density of states): 2.4 min on 16 vCPUs (Intel Xeon).", "Together these used 1.9 vCPU-hours."]}}